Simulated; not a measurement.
{"formula": "C4H9Cl2N3Pt", "space_group": "C2/c", "property": "orbital make-up of the electronic states", "method": {"name": "r²SCAN+rVV10, with Löwdin's projections of the states", "program": "our DFT code", "known_error": "In our tests on 61 crystals, our DFT code and VASP agreed within 0.05 eV on a centre and 1 point on a share nine times in ten, but another choice of orbitals often changes a share by 10 to 60% of itself, and typically moves a centre by 0.1 eV, or by 0.3 for an early metal's d and 0.7 for a metal's p."}, "notes": ["Our DFT code projects the states on free atoms' orbitals, made orthogonal by Löwdin's method, and our own script averages over energy, so counts and shares are approximate.", "A shell's centre is the mean energy of the middle 80% of its filled states, over all its element's atoms, and its marks are the means around their 10% and 90% points. Its count includes its share of the bonds, so a formally empty shell has one too.", "Energies are from the valence-band top, and states are counted down to −12 eV. A shell may have gaps between its marks, so its centre is a mean and needn't be a level. Weight in a distant band can pull a mark far out, and the centre too.", "The shares of the highest filled and the lowest empty state are means over any states that are degenerate with them. Those within 0.3 eV can differ, since a flatter band nearby can outweigh that state.", "The rest of the states lies in shells that aren't named, such as most elements' outer s, or in no orbital, as between the atoms. Most metals' empty p shells aren't projected on, so their neighbours' counts and shares take in part of that weight.", "These states are calculated without spin–orbit coupling, which would split Pt 5d.", "The remaining notes are on the crystal's structure and ground state.", "In a crystal of molecules, the gap in r²SCAN+rVV10 was typically 35 to 45% narrower than by G₀W₀ in our tests.", "With spin–orbit coupling a gap in r²SCAN+rVV10 is usually too narrow, so it needn't be nearer the real one than the gap without."], "caution": "Some of these results are doubtful; see the notes after them.", "values": {"filled_shells": {"Pt 5d": {"electrons_per_atom": 8.5, "centre_eV": -1.81, "lower_mark_eV": -5.6, "upper_mark_eV": -0.2}, "C 2p": {"electrons_per_atom": 2.6, "centre_eV": -5.81, "lower_mark_eV": -8.7, "upper_mark_eV": -3.5}, "N 2p": {"electrons_per_atom": 3.9, "centre_eV": -6.19, "lower_mark_eV": -10.7, "upper_mark_eV": -2.2}, "H 1s": {"electrons_per_atom": 0.6, "centre_eV": -6.32, "lower_mark_eV": -10.7, "upper_mark_eV": -4.0}, "Cl 3p": {"electrons_per_atom": 5.5, "centre_eV": -2.4, "lower_mark_eV": -4.0, "upper_mark_eV": -0.6}}, "shares_within_0.3_eV_of_the_valence_band_top_percent": {"Pt 5d": 56, "N 2p": 21, "Cl 3p": 18, "C 2p": 3, "H 1s": 1, "the rest": 1}, "shares_within_0.3_eV_of_the_conduction_band_bottom_percent": {"C 2p": 46, "N 2p": 34, "H 1s": 7, "Pt 5d": 7, "Cl 3p": 1, "the rest": 5}, "shares_of_the_highest_filled_state_percent": {"Pt 5d": 55, "N 2p": 21, "Cl 3p": 19, "C 2p": 3, "H 1s": 1, "the rest": 1}, "shares_of_the_lowest_empty_state_percent": {"C 2p": 40, "N 2p": 32, "Pt 5d": 9, "H 1s": 9, "Cl 3p": 2, "the rest": 8}}, "structure": {"cell": {"a": 16.007, "b": 9.797, "c": 12.647, "beta": 123.41}, "sites": [["Pt", "8f", 0.1498, 0.0639, 0.1921], ["C", "8f", 0.0499, 0.1863, 0.4642], ["C", "8f", 0.0773, 0.2862, 0.0059], ["C", "8f", 0.0889, 0.3921, 0.9306], ["C", "8f", 0.1556, 0.2058, 0.5046], ["N", "8f", 0.0075, 0.0971, 0.1203], ["N", "8f", 0.0165, 0.7264, 0.0172], ["N", "8f", 0.1506, 0.2095, 0.0863], ["H", "8f", 0.0288, 0.035, 0.3526], ["H", "8f", 0.0375, 0.477, 0.9077], ["H", "8f", 0.0705, 0.3349, 0.5874], ["H", "8f", 0.0728, 0.3468, 0.8423], ["H", "8f", 0.1658, 0.4291, 0.9829], ["H", "8f", 0.1595, 0.2958, 0.4563], ["H", "8f", 0.1813, 0.1173, 0.4782], ["H", "8f", 0.2044, 0.2229, 0.6066], ["H", "8f", 0.218, 0.2349, 0.101], ["Cl", "8f", 0.1431, 0.1038, 0.8177], ["Cl", "8f", 0.1825, 0.4774, 0.732]], "relaxed_in": "r²SCAN+rVV10", "starting_structure": "a measured one from the Crystallography Open Database"}, "ground_state": {"method": "r²SCAN+rVV10", "program": "our DFT code", "energy_above_hull_meV_per_atom": 148, "magnetic_order": "none"}, "notes_on_the_results": {"notes": ["What a shell has below the lowest energy that is counted, as in the 2s bands of N, O and F, is left out, so its count can be short. That limit may run through a band here, so the marks and centres of N 2p and H 1s may depend on it.", "The remaining notes are on the crystal's structure and ground state.", "The ground state's band edges weren't searched for again with spin–orbit coupling, so its gap with that may be too wide."]}, "run_times": {"this_property": ["Our DFT code, r²SCAN+rVV10 single point with density of states (76 atoms, 4×4×4 k-mesh, 8×8×8 k-mesh for the density of states): 11 min on 16 vCPUs (Intel Xeon)."]}}